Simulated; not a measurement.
{"formula": "HgZnTe2", "space_group": "Pmn2_1", "property": "Seebeck coefficient against doping and temperature", "of": {"carriers": "electrons"}, "method": {"name": "Boltzmann equation at a constant relaxation time, on r²SCAN's bands with spin–orbit coupling and without rVV10", "program": "The DFT code and BoltzTraP2 26.3.1", "known_error": "In our tests on 18 doped crystals with gaps under 1 eV in r²SCAN, it missed 76 measured coefficients by 24 μV/K in the median, and nine in ten by under 100."}, "notes": ["BoltzTraP2 interpolated the bands from 121 k-points that symmetry leaves distinct, and misses further points near the edges by about 2 meV.", "The undoped values hang on the gap, and the coefficient above all on the assumption that electrons and holes have the same relaxation time. At 300 K they hold only for a perfect crystal, since a real one's defects can outnumber so few carriers.", "Each mass is that of one parabolic band with as many electrons and the same conductivity or Seebeck coefficient. Those are of the electrons alone, and count the undoped crystal's own among them.", "The values without an axis are for grains of all orientations side by side.", "While one sign of carrier conducts, the coefficient depends on how the relaxation time changes with energy, and not on its length. The second set of values has scattering in proportion to the density of states, which in doped crystals missed measurements by more, nearly always falling short, and sometimes had the wrong sign.", "Doping only moves the Fermi level in the static crystal's bands, which is crude at 10²¹ per cm³. Phonon drag and polarons are left out, and whether the crystal can be so doped or so heated isn't calculated.", "The remaining notes are on the crystal's structure and ground state.", "The ground state's two gaps alone don't show whether spin–orbit coupling has inverted the bands.", "With spin–orbit coupling a gap in r²SCAN+rVV10 is usually too narrow, unless the bands are inverted, so it needn't be nearer the real one than the gap without."], "caution": "Some of these results are doubtful; see the notes after them.", "structure": {"cell": {"a": 4.429, "b": 7.731, "c": 7.295}, "sites": [["Hg", "2a", 0, 0.0959, 0], ["Zn", "2a", 0, 0.421, 0.4995], ["Te", "2a", 0, 0.0993, 0.6144], ["Te", "2a", 0, 0.4362, 0.1357]], "relaxed_in": "r²SCAN+rVV10", "starting_structure": "a calculated one from the Alexandria database"}, "values": {"net_doping_per_cm3": [1e+18, 1e+19, 1e+20, 1e+21], "seebeck_coefficient_microvolt_per_K": {"300 K": [-133, -44, null, null], "600 K": [-215, -88, null, null], "900 K": [-192, -131, null, null]}, "seebeck_coefficient_with_scattering_by_density_of_states_microvolt_per_K": {"300 K": [-78, -8, null, null], "600 K": [-146, -24, null, null], "900 K": [-156, -48, null, null]}, "seebeck_coefficient_by_axis_microvolt_per_K": {"a": {"300 K": [-130, -43, null, null], "600 K": [-208, -86, null, null], "900 K": [-167, -129, null, null]}, "b": {"300 K": [-134, -45, null, null], "600 K": [-218, -90, null, null], "900 K": [-210, -136, null, null]}, "c": {"300 K": [-135, -45, null, null], "600 K": [-219, -89, null, null], "900 K": [-206, -128, null, null]}}, "conductivity_over_relaxation_time_1e18_per_ohm_m_s": {"300 K": [0.45, 2.9, null, null], "600 K": [0.39, 2.8, null, null], "900 K": [0.58, 2.5, null, null]}, "conductivity_over_relaxation_time_by_axis_1e18_per_ohm_m_s": {"a": {"300 K": [0.52, 3.2, null, null], "600 K": [0.45, 3.0, null, null], "900 K": [0.67, 2.8, null, null]}, "b": {"300 K": [0.41, 2.7, null, null], "600 K": [0.36, 2.6, null, null], "900 K": [0.53, 2.4, null, null]}, "c": {"300 K": [0.42, 2.8, null, null], "600 K": [0.37, 2.7, null, null], "900 K": [0.54, 2.4, null, null]}}, "undoped_seebeck_coefficient_microvolt_per_K": {"300 K": -376, "600 K": -228, "900 K": -167}, "undoped_seebeck_coefficient_with_scattering_by_density_of_states_microvolt_per_K": {"300 K": -553, "600 K": -276, "900 K": -184}, "undoped_seebeck_coefficient_by_axis_microvolt_per_K": {"a": {"300 K": -208, "600 K": -158, "900 K": -122}, "b": {"300 K": -482, "600 K": -270, "900 K": -199}, "c": {"300 K": -547, "600 K": -283, "900 K": -193}}, "undoped_conductivity_over_relaxation_time_1e18_per_ohm_m_s": {"300 K": 0.0012, "600 K": 0.085, "900 K": 0.43}, "undoped_conductivity_over_relaxation_time_by_axis_1e18_per_ohm_m_s": {"a": {"300 K": 0.0016, "600 K": 0.11, "900 K": 0.51}, "b": {"300 K": 0.001, "600 K": 0.075, "900 K": 0.39}, "c": {"300 K": 0.00098, "600 K": 0.075, "900 K": 0.39}}, "undoped_carriers_of_each_sign_per_cm3": {"300 K": 2000000000000000.0, "600 K": 1.8e+17, "900 K": 1.2e+18}, "fermi_level_above_the_conduction_band_bottom_eV": {"300 K": [0.06, 0.24, null, null], "600 K": [0.02, 0.22, null, null], "900 K": [0.0, 0.19, null, null]}, "conductivity_mass_in_electron_masses": {"300 K": [0.062, 0.097, null, null], "600 K": [0.074, 0.1, null, null], "900 K": [0.09, 0.11, null, null]}, "seebeck_mass_in_electron_masses": {"300 K": [0.052, 0.069, null, null], "600 K": [0.057, 0.072, null, null], "900 K": [0.067, 0.079, null, null]}, "highest_power_factor_over_relaxation_time_1e10_W_per_m_K2_s": {"300 K": 0.8, "600 K": 2.3, "900 K": 6.3}, "doping_at_that_power_factor_per_cm3": {"300 K": 1e+18, "600 K": 5e+19, "900 K": 6e+19}, "seebeck_coefficient_at_that_power_factor_microvolt_per_K": {"300 K": -133, "600 K": -51, "900 K": -83}, "with_a_coefficient_of_at_least_100_microvolt_per_K": {"highest_power_factor_over_relaxation_time_1e10_W_per_m_K2_s": {"600 K": 2.2, "900 K": 4.6}, "doping_at_that_power_factor_per_cm3": {"600 K": 4e+18, "900 K": 2e+19}, "seebeck_coefficient_at_that_power_factor_microvolt_per_K": {"600 K": -126, "900 K": -101}}, "gap_of_these_bands_eV": 0.32}, "ground_state": {"method": "r²SCAN+rVV10", "program": "dft", "energy_above_hull_meV_per_atom": 18, "magnetic_order": "none"}, "notes_on_the_results": {"notes": ["The undoped crystal's own electrons and holes change the coefficient by 10 μV/K or more up to 10¹⁸ per cm³ at 900 K, and the second set's often at heavier doping and lower temperature too. Those values hang on the gap, and on giving electrons and holes the same relaxation time. r²SCAN usually makes a gap too narrow. HSE06 gives these bands a gap of 0.72 eV.", "The bands have a gap of 0.32 eV, against a gap of 0.51 eV without spin–orbit coupling.", "Within 0.3 eV of their bottom, the conduction bands have minima at Γ (one valley).", "A null Seebeck coefficient at one doping is where the Fermi level would lie over 0.5 eV beyond the gap, which wasn't calculated.", "The highest power factor is sought among the dopings of 10¹⁷ to 10²¹ per cm³ that give the coefficient the carriers' own sign, and leave the Fermi level within 0.5 eV of the gap. At 600 and 900 K it is still rising at one of those limits. At 600 and 900 K its coefficient is under 100 μV/K in size, so the carriers' own conduction of heat would leave a poor thermoelectric.", "The remaining notes are on the crystal's structure and ground state.", "Another structure of this formula, one built by analogy in space group I-42d, lies 16 meV per atom below the crystal.", "In r²SCAN+rVV10, a gap as narrow as this crystal's is often half the real one, or less."]}, "run_times": {"this_property": ["r²SCAN single point, 2 runs (8 atoms): 15 s (160 k-points) and 17 s (54 k-points) on 4 vCPUs (AMD EPYC).", "r²SCAN single point with band energies (8 atoms, 90 k-points, bands at 120 k-points): 13 s on 16 vCPUs (AMD EPYC).", "r²SCAN single point with band energies (8 atoms, 90 k-points, bands at 4 k-points): 22 s on 4 vCPUs (AMD EPYC).", "r²SCAN+SOC single point with band energies, 4 runs (8 atoms, 72 k-points): from 26 s (bands at 26 k-points) to 42 s (bands at 39 k-points) on 16 vCPUs (Intel Xeon), summing to 2.3 min.", "BoltzTraP2, band interpolation and Boltzmann transport (8 atoms, 12 bands, 121 irreducible k-points): 7 s on 4 vCPUs (AMD EPYC).", "BoltzTraP2, band interpolation and search for valleys (8 atoms, 12 bands, 121 irreducible k-points): 5 s on 4 vCPUs (AMD EPYC).", "Together these used 44 vCPU-minutes."]}}